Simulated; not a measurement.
{"material": "amorphous Si₀.₈In₀.₂O₁.₁₆N₀.₅ on 4H-SiC", "family": "amorphous insulators on GaN and silicon carbide", "design": {"channel": "4H-SiC", "host": "Si", "guest": "In", "share": 0.2, "nitrogen": 0.3}, "what": "one periodic stack of amorphous Si₀.₈In₀.₂O₁.₁₆N₀.₅ and 4H-SiC(0001), with two interfaces", "formula": "In9C120H24N25O58Si155", "method": "Quenched from the melt with the learned potential PET-MAD, and partly relaxed in r²SCAN with the channel's inner planes held. The barriers use this stack's line-up, HSE06 edges for the channel, and dielectric-dependent PBE0 edges for the vibrating glass. The channel is two mirrored halves, whose backs are capped with hydrogen and face each other across a gap.", "check_against_measurements": {"summary": "Barriers for holes were compared with 18 photoemission values from three groups, mostly of simple oxides on GaN. A change of insulator within one group's values was 0.63 eV off, against 1.03 eV for predicting no change, but among the metal oxides alone it was hardly better than predicting no change. Barriers for electrons failed the same check (1.6 eV off, no better than no change), and oxynitrides, the interface's own dipole and the other properties are unchecked.", "properties": {"barrier for holes": {"bar": "missed, with an error in a change of 0.63 eV, where 0.5 was allowed and predicting no change gives 1.03", "least_change_taken_as_resolved": "0.65 eV"}}, "failed": {"barrier for electrons": "an error in a change of 1.63 eV, against a bar of 0.50 and 1.60 for predicting no change"}}, "known_limit": "Against 12 measured cases on GaN and SiC, ten of this method's conduction edges were within about 0.8 eV, as often high as low. MgO's was about 3 eV too low, and that of an oxide of Al and Ti 1.5 eV too high. So a change in the barrier for electrons between insulators was no better than predicting none.", "caveats": ["By our own rule, a cell is partly crystallised if its cations' strongest Bragg peak is over half a perfect crystal's. Glassy ones have 0.15 to 0.4 of it, and some lie between.", "The hybrid's gaps of these glasses can miss those of real films by about 2 eV either way. Silica's is 9.9 eV against a measured 8.9 (Afanas'ev and Stesmans, 2000), and MgO's barriers on GaN are 2.3 eV for holes and 0.1 for electrons, against a measured 1.2 and 2.8 (Supardan and colleagues, 2019)."], "against_photoemission": "This very pair wasn't compared. In the check's SiO₂ on 4H-SiC, the insulator's conduction edge over the channel's valence edge is 0.13 eV above one group's measured value, and the barrier for holes is 0.88 eV above one group's measured value. Nitrogen moves the valence edge, and this design may miss by another amount.", "quench_ps": 13.8, "partly_crystallised": false, "strongest_bragg_peak_of_the_cations": 0.169, "barriers_ev": {"electrons": 0.726, "holes": 1.391}, "r2scan_gap_at_one_k_point_ev": 0.034, "largest_force_left_ev_angstrom": 0.097, "structure_from_learned_potential": {"lattice_angstrom": [[9.228, 5.328, 0.0], [-9.228, 5.328, 0.0], [0.0, 0.0, 47.766]], "sites_fractional": [["Si", 0.9963, 0.4977, 0.5738], ["Si", 0.161, 0.8386, 0.5726], ["Si", 0.9953, 0.0019, 0.5734], ["Si", 0.1652, 0.3325, 0.5722], ["Si", 0.3298, 0.6669, 0.5747], ["Si", 0.3318, 0.1687, 0.5729], ["Si", 0.4963, 0.497, 0.573], ["Si", 0.6621, 0.829, 0.5735], ["Si", 0.4866, 0.9927, 0.5767], ["Si", 0.6678, 0.3312, 0.5744], ["Si", 0.8332, 0.6686, 0.573], ["Si", 0.8301, 0.1644, 0.5756], ["C", 0.1632, 0.6678, 0.5616], ["C", 0.3311, 0.0018, 0.5599], ["C", 0.164, 0.1658, 0.5596], ["C", 0.3314, 0.5022, 0.5601], ["C", 0.4961, 0.8328, 0.5615], ["C", 0.5012, 0.333, 0.5603], ["C", 0.6636, 0.6637, 0.5605], ["C", 0.8281, 0.9994, 0.5608], ["C", 0.6604, 0.1602, 0.5623], ["C", 0.8313, 0.5001, 0.5604], ["C", 0.9951, 0.8352, 0.559], ["C", 0.9969, 0.3311, 0.5605], ["Si", 0.166, 0.6666, 0.5215], ["Si", 0.3336, 0.0007, 0.521], ["Si", 0.166, 0.1659, 0.5207], ["Si", 0.3331, 0.5009, 0.5209], ["Si", 0.4993, 0.8339, 0.5216], ["Si", 0.5006, 0.3331, 0.521], ["Si", 0.6662, 0.666, 0.521], ["Si", 0.8323, 0.0003, 0.5213], ["Si", 0.665, 0.1646, 0.5221], ["Si", 0.8329, 0.5, 0.5211], ["Si", 0.9993, 0.8339, 0.5205], ["Si", 0.9991, 0.3326, 0.5211], ["C", 0.1667, 0.5, 0.5079], ["C", 0.3333, 0.8333, 0.5079], ["C", 0.1667, 1.0, 0.5079], ["C", 0.3333, 0.3333, 0.5079], ["C", 0.5, 0.6667, 0.5079], ["C", 0.5, 0.1667, 0.5079], ["C", 0.6667, 0.5, 0.5079], ["C", 0.8333, 0.8333, 0.5079], ["C", 0.6667, 1.0, 0.5079], ["C", 0.8333, 0.3333, 0.5079], ["C", 0.0, 0.6667, 0.5079], ["C", 0.0, 0.1667, 0.5079], ["Si", 0.1667, 0.5, 0.4683], ["Si", 0.3333, 0.8333, 0.4683], ["Si", 0.1667, 1.0, 0.4683], ["Si", 0.3333, 0.3333, 0.4683], ["Si", 0.5, 0.6667, 0.4683], ["Si", 0.5, 0.1667, 0.4683], ["Si", 0.6667, 0.5, 0.4683], ["Si", 0.8333, 0.8333, 0.4683], ["Si", 0.6667, 1.0, 0.4683], ["Si", 0.8333, 0.3333, 0.4683], ["Si", 0.0, 0.6667, 0.4683], ["Si", 0.0, 0.1667, 0.4683], ["C", 0.1667, 0.6667, 0.4551], ["C", 0.3333, 0.0, 0.4551], ["C", 0.1667, 0.1667, 0.4551], ["C", 0.3333, 0.5, 0.4551], ["C", 0.5, 0.8333, 0.4551], ["C", 0.5, 0.3333, 0.4551], ["C", 0.6667, 0.6667, 0.4551], ["C", 0.8333, 0.0, 0.4551], ["C", 0.6667, 0.1667, 0.4551], ["C", 0.8333, 0.5, 0.4551], ["C", 0.0, 0.8333, 0.4551], ["C", 0.0, 0.3333, 0.4551], ["Si", 0.1667, 0.6667, 0.4156], ["Si", 0.3333, 0.0, 0.4156], ["Si", 0.1667, 0.1667, 0.4156], ["Si", 0.3333, 0.5, 0.4156], ["Si", 0.5, 0.8333, 0.4156], ["Si", 0.5, 0.3333, 0.4156], ["Si", 0.6667, 0.6667, 0.4156], ["Si", 0.8333, 0.0, 0.4156], ["Si", 0.6667, 0.1667, 0.4156], ["Si", 0.8333, 0.5, 0.4156], ["Si", 0.0, 0.8333, 0.4156], ["Si", 0.0, 0.3333, 0.4156], ["C", 1.0, 0.5, 0.4025], ["C", 0.1667, 0.8333, 0.4025], ["C", 0.0, 0.0, 0.4025], ["C", 0.1667, 0.3333, 0.4025], ["C", 0.3333, 0.6667, 0.4025], ["C", 0.3333, 0.1667, 0.4025], ["C", 0.5, 0.5, 0.4025], ["C", 0.6667, 0.8333, 0.4025], ["C", 0.5, 1.0, 0.4025], ["C", 0.6667, 0.3333, 0.4025], ["C", 0.8333, 0.6667, 0.4025], ["C", 0.8333, 0.1667, 0.4025], ["Si", 1.0, 0.5, 0.3629], ["Si", 0.1667, 0.8333, 0.3629], ["Si", 0.0, 0.0, 0.3629], ["Si", 0.1667, 0.3333, 0.3629], ["Si", 0.3333, 0.6667, 0.3629], ["Si", 0.3333, 0.1667, 0.3629], ["Si", 0.5, 0.5, 0.3629], ["Si", 0.6667, 0.8333, 0.3629], ["Si", 0.5, 1.0, 0.3629], ["Si", 0.6667, 0.3333, 0.3629], ["Si", 0.8333, 0.6667, 0.3629], ["Si", 0.8333, 0.1667, 0.3629], ["C", 0.1667, 0.6667, 0.3497], ["C", 0.3333, 0.0, 0.3497], ["C", 0.1667, 0.1667, 0.3497], ["C", 0.3333, 0.5, 0.3497], ["C", 0.5, 0.8333, 0.3497], ["C", 0.5, 0.3333, 0.3497], ["C", 0.6667, 0.6667, 0.3497], ["C", 0.8333, 0.0, 0.3497], ["C", 0.6667, 0.1667, 0.3497], ["C", 0.8333, 0.5, 0.3497], ["C", 0.0, 0.8333, 0.3497], ["C", 0.0, 0.3333, 0.3497], ["H", 0.1667, 0.6667, 0.3273], ["H", 0.3333, 0.0, 0.3273], ["H", 0.1667, 0.1667, 0.3273], ["H", 0.3333, 0.5, 0.3273], ["H", 0.5, 0.8333, 0.3273], ["H", 0.5, 0.3333, 0.3273], ["H", 0.6667, 0.6667, 0.3273], ["H", 0.8333, 0.0, 0.3273], ["H", 0.6667, 0.1667, 0.3273], ["H", 0.8333, 0.5, 0.3273], ["H", 0.0, 0.8333, 0.3273], ["H", 0.0, 0.3333, 0.3273], ["Si", 0.9976, 0.4994, 0.9993], ["Si", 0.1691, 0.8393, 0.9983], ["Si", 0.9999, 0.0032, 0.0015], ["Si", 0.1696, 0.3389, 0.9977], ["Si", 0.34, 0.6689, 0.9989], ["Si", 0.3307, 0.1674, 0.0001], ["Si", 0.501, 0.5029, 0.0008], ["Si", 0.6701, 0.8364, 0.001], ["Si", 0.4946, 0.0022, 0.9979], ["Si", 0.6638, 0.3373, 0.9984], ["Si", 0.8353, 0.668, 0.0033], ["Si", 0.8303, 0.1675, 0.9987], ["C", 0.1689, 0.6688, 0.0104], ["C", 0.3317, 0.0007, 0.0137], ["C", 0.1657, 0.1695, 0.0132], ["C", 0.3357, 0.5035, 0.0135], ["C", 0.5021, 0.8383, 0.0124], ["C", 0.4984, 0.3354, 0.0129], ["C", 0.667, 0.668, 0.0148], ["C", 0.833, 0.0029, 0.0139], ["C", 0.6628, 0.1684, 0.0116], ["C", 0.8329, 0.4992, 0.0141], ["C", 0.0036, 0.8368, 0.014], ["C", 0.999, 0.3346, 0.0124], ["Si", 0.1673, 0.6671, 0.0516], ["Si", 0.333, 0.9999, 0.0525], ["Si", 0.1664, 0.1674, 0.0524], ["Si", 0.3334, 0.5004, 0.0525], ["Si", 0.5004, 0.8347, 0.0521], ["Si", 0.4998, 0.3336, 0.0524], ["Si", 0.6662, 0.6666, 0.0534], ["Si", 0.8332, 0.0008, 0.0529], ["Si", 0.6656, 0.1669, 0.0517], ["Si", 0.8329, 0.4988, 0.053], ["Si", 0.0017, 0.8345, 0.053], ["Si", 0.9999, 0.3335, 0.0519], ["C", 0.1667, 0.5, 0.0658], ["C", 0.3333, 0.8333, 0.0658], ["C", 0.1667, 1.0, 0.0658], ["C", 0.3333, 0.3333, 0.0658], ["C", 0.5, 0.6667, 0.0658], ["C", 0.5, 0.1667, 0.0658], ["C", 0.6667, 0.5, 0.0658], ["C", 0.8333, 0.8333, 0.0658], ["C", 0.6667, 1.0, 0.0658], ["C", 0.8333, 0.3333, 0.0658], ["C", 0.0, 0.6667, 0.0658], ["C", 0.0, 0.1667, 0.0658], ["Si", 0.1667, 0.5, 0.1054], ["Si", 0.3333, 0.8333, 0.1054], ["Si", 0.1667, 1.0, 0.1054], ["Si", 0.3333, 0.3333, 0.1054], ["Si", 0.5, 0.6667, 0.1054], ["Si", 0.5, 0.1667, 0.1054], ["Si", 0.6667, 0.5, 0.1054], ["Si", 0.8333, 0.8333, 0.1054], ["Si", 0.6667, 1.0, 0.1054], ["Si", 0.8333, 0.3333, 0.1054], ["Si", 0.0, 0.6667, 0.1054], ["Si", 0.0, 0.1667, 0.1054], ["C", 0.1667, 0.6667, 0.1186], ["C", 0.3333, 0.0, 0.1186], ["C", 0.1667, 0.1667, 0.1186], ["C", 0.3333, 0.5, 0.1186], ["C", 0.5, 0.8333, 0.1186], ["C", 0.5, 0.3333, 0.1186], ["C", 0.6667, 0.6667, 0.1186], ["C", 0.8333, 0.0, 0.1186], ["C", 0.6667, 0.1667, 0.1186], ["C", 0.8333, 0.5, 0.1186], ["C", 0.0, 0.8333, 0.1186], ["C", 0.0, 0.3333, 0.1186], ["Si", 0.1667, 0.6667, 0.1581], ["Si", 0.3333, 0.0, 0.1581], ["Si", 0.1667, 0.1667, 0.1581], ["Si", 0.3333, 0.5, 0.1581], ["Si", 0.5, 0.8333, 0.1581], ["Si", 0.5, 0.3333, 0.1581], ["Si", 0.6667, 0.6667, 0.1581], ["Si", 0.8333, 0.0, 0.1581], ["Si", 0.6667, 0.1667, 0.1581], ["Si", 0.8333, 0.5, 0.1581], ["Si", 0.0, 0.8333, 0.1581], ["Si", 0.0, 0.3333, 0.1581], ["C", 1.0, 0.5, 0.1712], ["C", 0.1667, 0.8333, 0.1712], ["C", 0.0, 0.0, 0.1712], ["C", 0.1667, 0.3333, 0.1712], ["C", 0.3333, 0.6667, 0.1712], ["C", 0.3333, 0.1667, 0.1712], ["C", 0.5, 0.5, 0.1712], ["C", 0.6667, 0.8333, 0.1712], ["C", 0.5, 1.0, 0.1712], ["C", 0.6667, 0.3333, 0.1712], ["C", 0.8333, 0.6667, 0.1712], ["C", 0.8333, 0.1667, 0.1712], ["Si", 1.0, 0.5, 0.2108], ["Si", 0.1667, 0.8333, 0.2108], ["Si", 0.0, 0.0, 0.2108], ["Si", 0.1667, 0.3333, 0.2108], ["Si", 0.3333, 0.6667, 0.2108], ["Si", 0.3333, 0.1667, 0.2108], ["Si", 0.5, 0.5, 0.2108], ["Si", 0.6667, 0.8333, 0.2108], ["Si", 0.5, 1.0, 0.2108], ["Si", 0.6667, 0.3333, 0.2108], ["Si", 0.8333, 0.6667, 0.2108], ["Si", 0.8333, 0.1667, 0.2108], ["C", 0.1667, 0.6667, 0.2241], ["C", 0.3333, 0.0, 0.2241], ["C", 0.1667, 0.1667, 0.2241], ["C", 0.3333, 0.5, 0.2241], ["C", 0.5, 0.8333, 0.2241], ["C", 0.5, 0.3333, 0.2241], ["C", 0.6667, 0.6667, 0.2241], ["C", 0.8333, 0.0, 0.2241], ["C", 0.6667, 0.1667, 0.2241], ["C", 0.8333, 0.5, 0.2241], ["C", 0.0, 0.8333, 0.2241], ["C", 0.0, 0.3333, 0.2241], ["H", 0.1667, 0.6667, 0.2465], ["H", 0.3333, 0.0, 0.2465], ["H", 0.1667, 0.1667, 0.2465], ["H", 0.3333, 0.5, 0.2465], ["H", 0.5, 0.8333, 0.2465], ["H", 0.5, 0.3333, 0.2465], ["H", 0.6667, 0.6667, 0.2465], ["H", 0.8333, 0.0, 0.2465], ["H", 0.6667, 0.1667, 0.2465], ["H", 0.8333, 0.5, 0.2465], ["H", 0.0, 0.8333, 0.2465], ["H", 0.0, 0.3333, 0.2465], ["O", 0.9796, 0.4748, 0.6075], ["O", 0.8952, 0.3029, 0.7561], ["N", 0.7752, 0.4024, 0.8442], ["O", 0.6076, 0.3942, 0.7897], ["N", 0.6734, 0.3705, 0.9629], ["In", 0.403, 0.077, 0.7583], ["O", 0.7509, 0.4117, 0.7082], ["O", 0.2728, 0.9925, 0.6558], ["O", 0.0038, 0.8277, 0.6534], ["O", 0.2966, 0.6751, 0.8849], ["O", 0.4655, 0.9961, 0.9637], ["In", 0.7123, 0.3926, 0.8842], ["N", 0.1506, 0.8701, 0.6072], ["O", 0.0389, 0.7635, 0.8917], ["Si", 0.0997, 0.7889, 0.8594], ["O", 0.4038, 0.4461, 0.7782], ["Si", 0.3753, 0.804, 0.6325], ["Si", 0.8319, 0.838, 0.7598], ["Si", 0.8891, 0.1197, 0.8756], ["O", 0.3795, 0.6799, 0.965], ["Si", 0.4737, 0.5185, 0.6707], ["O", 0.6107, 0.6473, 0.653], ["O", 0.6994, 0.6809, 0.7734], ["O", 0.5865, 0.4767, 0.7387], ["O", 0.1613, 0.5612, 0.765], ["O", 0.842, 0.5486, 0.9198], ["O", 0.7496, 0.6479, 0.8823], ["O", 0.8548, 0.694, 0.607], ["Si", 0.9005, 0.9331, 0.8502], ["Si", 0.6464, 0.8041, 0.6409], ["O", 0.5364, 0.4319, 0.6879], ["O", 0.6684, 0.2183, 0.9094], ["Si", 0.5785, 0.5943, 0.8915], ["Si", 0.4633, 0.7443, 0.8915], ["N", 0.0051, 0.8564, 0.8424], ["O", 0.9735, 0.978, 0.9674], ["Si", 0.1432, 0.8258, 0.6696], ["N", 0.5232, 0.6686, 0.9172], ["O", 0.0652, 0.7181, 0.7454], ["In", 0.6195, 0.2556, 0.8177], ["O", 0.7959, 0.9446, 0.6506], ["O", 0.6529, 0.8084, 0.6069], ["N", 0.9856, 0.65, 0.6896], ["Si", 0.3337, 0.0707, 0.8802], ["Si", 0.2089, 0.7012, 0.7453], ["O", 0.9673, 0.2254, 0.9009], ["O", 0.1601, 0.2439, 0.7019], ["O", 0.8746, 0.6236, 0.8075], ["O", 0.031, 0.1893, 0.653], ["Si", 0.8409, 0.8248, 0.9556], ["Si", 0.5787, 0.5024, 0.7715], ["Si", 0.1582, 0.3113, 0.672], ["In", 0.7402, 0.1064, 0.7698], ["Si", 0.8948, 0.781, 0.8131], ["O", 0.7457, 0.1265, 0.8654], ["Si", 0.8628, 0.4782, 0.6824], ["N", 0.2462, 0.7406, 0.6597], ["O", 0.8229, 0.1591, 0.9652], ["O", 0.6954, 0.329, 0.608], ["In", 0.2503, 0.5908, 0.8448], ["O", 0.7787, 0.828, 0.8265], ["N", 0.9695, 0.8978, 0.7856], ["In", 0.0956, 0.0591, 0.7218], ["N", 0.3492, 0.0627, 0.915], ["N", 0.3292, 0.1538, 0.9651], ["O", 0.505, 0.1362, 0.8665], ["In", 0.3807, 0.8477, 0.8043], ["O", 0.9696, 0.5017, 0.9649], ["N", 0.4304, 0.9646, 0.6124], ["O", 0.2407, 0.6693, 0.7142], ["N", 0.9766, 0.9929, 0.6095], ["In", 0.48, 0.3045, 0.9381], ["Si", 0.8839, 0.7064, 0.9045], ["Si", 0.004, 0.7577, 0.7176], ["N", 0.6785, 0.8138, 0.9649], ["O", 0.267, 0.1689, 0.8674], ["Si", 0.9112, 0.0812, 0.6311], ["O", 0.4052, 0.6073, 0.6861], ["Si", 0.1509, 0.0231, 0.7908], ["O", 0.3504, 0.8459, 0.7571], ["O", 0.4899, 0.2014, 0.723], ["N", 0.9113, 0.8411, 0.7282], ["Si", 0.6094, 0.0904, 0.8862], ["O", 0.3305, 0.6744, 0.609], ["N", 0.5552, 0.0789, 0.7902], ["O", 0.5078, 0.521, 0.9657], ["O", 0.2384, 0.393, 0.8464], ["O", 0.265, 0.9176, 0.8628], ["N", 0.8442, 0.1774, 0.6122], ["Si", 0.326, 0.0081, 0.9491], ["O", 0.5178, 0.833, 0.6495], ["Si", 0.0329, 0.4042, 0.7755], ["N", 0.2208, 0.1812, 0.8113], ["Si", 0.2551, 0.2895, 0.7819], ["O", 0.2503, 0.9502, 0.7955], ["Si", 0.9236, 0.5235, 0.8258], ["O", 0.5343, 0.4252, 0.8992], ["N", 0.8446, 0.6747, 0.9675], ["Si", 0.584, 0.3699, 0.7147], ["Si", 0.3289, 0.3328, 0.6208], ["O", 0.8237, 0.9404, 0.8793], ["N", 0.9969, 0.122, 0.8482], ["O", 0.1346, 0.4506, 0.6767], ["O", 0.1849, 0.861, 0.9636], ["In", 0.0077, 0.2538, 0.9418], ["Si", 0.9892, 0.8432, 0.6206], ["O", 0.5209, 0.6641, 0.8675], ["Si", 0.5169, 0.6709, 0.9524], ["N", 0.839, 0.3703, 0.6573], ["Si", 0.3039, 0.0152, 0.6228], ["N", 0.224, 0.136, 0.7603], ["O", 0.1867, 0.3279, 0.6058], ["O", 0.1181, 0.3153, 0.78], ["O", 0.7725, 0.9496, 0.7565], ["N", 0.074, 0.6346, 0.8443], ["O", 0.1517, 0.8999, 0.7022], ["N", 0.1899, 0.356, 0.9633], ["N", 0.3237, 0.3765, 0.6543], ["O", 0.5395, 0.9206, 0.8942], ["Si", 0.8307, 0.518, 0.9543], ["O", 0.4736, 0.4705, 0.6066], ["Si", 0.1841, 0.2228, 0.8442], ["Si", 0.2568, 0.6182, 0.6835], ["Si", 0.8398, 0.3384, 0.6241], ["O", 0.8733, 0.8248, 0.9229], ["O", 0.9671, 0.4289, 0.8047], ["N", 0.3336, 0.1781, 0.6095]]}, "structure_after_r2scan": {"lattice_angstrom": [[9.228, 5.328, 0.0], [-9.228, 5.328, 0.0], [0.0, 0.0, 47.766]], "sites_fractional": [["Si", 0.9984, 0.4964, 0.5739], ["Si", 0.1635, 0.837, 0.5725], ["Si", 0.9976, 0.0006, 0.5734], ["Si", 0.168, 0.3318, 0.5723], ["Si", 0.3323, 0.6656, 0.5745], ["Si", 0.3338, 0.1673, 0.5727], ["Si", 0.4984, 0.4959, 0.5729], ["Si", 0.664, 0.8279, 0.5734], ["Si", 0.4896, 0.9915, 0.5762], ["Si", 0.6704, 0.3305, 0.5746], ["Si", 0.8354, 0.6675, 0.5732], ["Si", 0.8331, 0.1632, 0.5754], ["C", 0.165, 0.6661, 0.5617], ["C", 0.3329, 0.0004, 0.5598], ["C", 0.1656, 0.1646, 0.5596], ["C", 0.3332, 0.501, 0.5601], ["C", 0.4982, 0.8315, 0.5613], ["C", 0.5033, 0.3317, 0.5604], ["C", 0.6656, 0.6627, 0.5607], ["C", 0.8297, 0.9978, 0.5608], ["C", 0.6627, 0.1595, 0.5622], ["C", 0.8331, 0.4993, 0.5606], ["C", 0.9968, 0.834, 0.5591], ["C", 0.9993, 0.3303, 0.5606], ["Si", 0.1663, 0.6664, 0.5215], ["Si", 0.334, 0.0007, 0.5209], ["Si", 0.1663, 0.1658, 0.5207], ["Si", 0.3335, 0.5009, 0.521], ["Si", 0.4999, 0.8338, 0.5216], ["Si", 0.5013, 0.3331, 0.5211], ["Si", 0.6666, 0.6657, 0.5211], ["Si", 0.8328, 0.0002, 0.5213], ["Si", 0.6655, 0.1647, 0.522], ["Si", 0.8332, 0.5001, 0.5213], ["Si", 0.9997, 0.8338, 0.5205], ["Si", 0.9998, 0.3327, 0.5212], ["C", 0.1667, 0.5, 0.5079], ["C", 0.3333, 0.8333, 0.5079], ["C", 0.1667, 1.0, 0.5079], ["C", 0.3333, 0.3333, 0.5079], ["C", 0.5, 0.6667, 0.5079], ["C", 0.5, 0.1667, 0.5079], ["C", 0.6667, 0.5, 0.5079], ["C", 0.8333, 0.8333, 0.5079], ["C", 0.6667, 1.0, 0.5079], ["C", 0.8333, 0.3333, 0.5079], ["C", 0.0, 0.6667, 0.5079], ["C", 0.0, 0.1667, 0.5079], ["Si", 0.1667, 0.5, 0.4683], ["Si", 0.3333, 0.8333, 0.4683], ["Si", 0.1667, 1.0, 0.4683], ["Si", 0.3333, 0.3333, 0.4683], ["Si", 0.5, 0.6667, 0.4683], ["Si", 0.5, 0.1667, 0.4683], ["Si", 0.6667, 0.5, 0.4683], ["Si", 0.8333, 0.8333, 0.4683], ["Si", 0.6667, 1.0, 0.4683], ["Si", 0.8333, 0.3333, 0.4683], ["Si", 0.0, 0.6667, 0.4683], ["Si", 0.0, 0.1667, 0.4683], ["C", 0.1667, 0.6667, 0.4551], ["C", 0.3333, 0.0, 0.4551], ["C", 0.1667, 0.1667, 0.4551], ["C", 0.3333, 0.5, 0.4551], ["C", 0.5, 0.8333, 0.4551], ["C", 0.5, 0.3333, 0.4551], ["C", 0.6667, 0.6667, 0.4551], ["C", 0.8333, 0.0, 0.4551], ["C", 0.6667, 0.1667, 0.4551], ["C", 0.8333, 0.5, 0.4551], ["C", 0.0, 0.8333, 0.4551], ["C", 0.0, 0.3333, 0.4551], ["Si", 0.1667, 0.6667, 0.4156], ["Si", 0.3333, 0.0, 0.4156], ["Si", 0.1667, 0.1667, 0.4156], ["Si", 0.3333, 0.5, 0.4156], ["Si", 0.5, 0.8333, 0.4156], ["Si", 0.5, 0.3333, 0.4156], ["Si", 0.6667, 0.6667, 0.4156], ["Si", 0.8333, 0.0, 0.4156], ["Si", 0.6667, 0.1667, 0.4156], ["Si", 0.8333, 0.5, 0.4156], ["Si", 0.0, 0.8333, 0.4156], ["Si", 0.0, 0.3333, 0.4156], ["C", 1.0, 0.5, 0.4025], ["C", 0.1667, 0.8333, 0.4025], ["C", 0.0, 0.0, 0.4025], ["C", 0.1667, 0.3333, 0.4025], ["C", 0.3333, 0.6667, 0.4025], ["C", 0.3333, 0.1667, 0.4025], ["C", 0.5, 0.5, 0.4025], ["C", 0.6667, 0.8333, 0.4025], ["C", 0.5, 1.0, 0.4025], ["C", 0.6667, 0.3333, 0.4025], ["C", 0.8333, 0.6667, 0.4025], ["C", 0.8333, 0.1667, 0.4025], ["Si", 1.0, 0.5, 0.3629], ["Si", 0.1667, 0.8333, 0.3629], ["Si", 0.0, 0.0, 0.3629], ["Si", 0.1667, 0.3333, 0.3629], ["Si", 0.3333, 0.6667, 0.3629], ["Si", 0.3333, 0.1667, 0.3629], ["Si", 0.5, 0.5, 0.3629], ["Si", 0.6667, 0.8333, 0.3629], ["Si", 0.5, 1.0, 0.3629], ["Si", 0.6667, 0.3333, 0.3629], ["Si", 0.8333, 0.6667, 0.3629], ["Si", 0.8333, 0.1667, 0.3629], ["C", 0.1667, 0.6667, 0.3497], ["C", 0.3333, 0.0, 0.3497], ["C", 0.1667, 0.1667, 0.3497], ["C", 0.3333, 0.5, 0.3497], ["C", 0.5, 0.8333, 0.3497], ["C", 0.5, 0.3333, 0.3497], ["C", 0.6667, 0.6667, 0.3497], ["C", 0.8333, 0.0, 0.3497], ["C", 0.6667, 0.1667, 0.3497], ["C", 0.8333, 0.5, 0.3497], ["C", 0.0, 0.8333, 0.3497], ["C", 0.0, 0.3333, 0.3497], ["H", 0.1667, 0.6667, 0.3273], ["H", 0.3333, 0.0, 0.3273], ["H", 0.1667, 0.1667, 0.3273], ["H", 0.3333, 0.5, 0.3273], ["H", 0.5, 0.8333, 0.3273], ["H", 0.5, 0.3333, 0.3273], ["H", 0.6667, 0.6667, 0.3273], ["H", 0.8333, 0.0, 0.3273], ["H", 0.6667, 0.1667, 0.3273], ["H", 0.8333, 0.5, 0.3273], ["H", 0.0, 0.8333, 0.3273], ["H", 0.0, 0.3333, 0.3273], ["Si", 0.9997, 0.5009, 0.9997], ["Si", 0.1687, 0.8372, 0.9989], ["Si", 0.9982, 0.9994, 0.0019], ["Si", 0.1719, 0.3361, 0.9991], ["Si", 0.3408, 0.6684, 0.999], ["Si", 0.3336, 0.1684, 0.9999], ["Si", 0.5024, 0.5018, 0.0009], ["Si", 0.6703, 0.8349, 0.001], ["Si", 0.4954, 0.0012, 0.9984], ["Si", 0.6667, 0.3366, 0.9989], ["Si", 0.8346, 0.6663, 0.0035], ["Si", 0.8306, 0.1663, 0.9989], ["C", 0.1704, 0.6686, 0.0108], ["C", 0.3322, 0.0001, 0.0138], ["C", 0.1661, 0.1652, 0.0132], ["C", 0.3355, 0.5019, 0.0135], ["C", 0.5025, 0.8374, 0.0123], ["C", 0.5, 0.3346, 0.0129], ["C", 0.6673, 0.6671, 0.0149], ["C", 0.8337, 0.0021, 0.0139], ["C", 0.6638, 0.1671, 0.0117], ["C", 0.8342, 0.4988, 0.0144], ["C", 0.0031, 0.8352, 0.014], ["C", 0.0003, 0.3343, 0.0122], ["Si", 0.1678, 0.6671, 0.0519], ["Si", 0.3331, 0.0002, 0.0527], ["Si", 0.1665, 0.1668, 0.0528], ["Si", 0.3335, 0.5003, 0.0527], ["Si", 0.5006, 0.8345, 0.0523], ["Si", 0.5001, 0.3334, 0.0525], ["Si", 0.6663, 0.6664, 0.0535], ["Si", 0.8329, 0.0003, 0.053], ["Si", 0.6657, 0.1665, 0.0519], ["Si", 0.8331, 0.499, 0.0532], ["Si", 0.0014, 0.8342, 0.0532], ["Si", 0.0004, 0.3336, 0.0522], ["C", 0.1667, 0.5, 0.0658], ["C", 0.3333, 0.8333, 0.0658], ["C", 0.1667, 1.0, 0.0658], ["C", 0.3333, 0.3333, 0.0658], ["C", 0.5, 0.6667, 0.0658], ["C", 0.5, 0.1667, 0.0658], ["C", 0.6667, 0.5, 0.0658], ["C", 0.8333, 0.8333, 0.0658], ["C", 0.6667, 1.0, 0.0658], ["C", 0.8333, 0.3333, 0.0658], ["C", 0.0, 0.6667, 0.0658], ["C", 0.0, 0.1667, 0.0658], ["Si", 0.1667, 0.5, 0.1054], ["Si", 0.3333, 0.8333, 0.1054], ["Si", 0.1667, 1.0, 0.1054], ["Si", 0.3333, 0.3333, 0.1054], ["Si", 0.5, 0.6667, 0.1054], ["Si", 0.5, 0.1667, 0.1054], ["Si", 0.6667, 0.5, 0.1054], ["Si", 0.8333, 0.8333, 0.1054], ["Si", 0.6667, 1.0, 0.1054], ["Si", 0.8333, 0.3333, 0.1054], ["Si", 0.0, 0.6667, 0.1054], ["Si", 0.0, 0.1667, 0.1054], ["C", 0.1667, 0.6667, 0.1186], ["C", 0.3333, 0.0, 0.1186], ["C", 0.1667, 0.1667, 0.1186], ["C", 0.3333, 0.5, 0.1186], ["C", 0.5, 0.8333, 0.1186], ["C", 0.5, 0.3333, 0.1186], ["C", 0.6667, 0.6667, 0.1186], ["C", 0.8333, 0.0, 0.1186], ["C", 0.6667, 0.1667, 0.1186], ["C", 0.8333, 0.5, 0.1186], ["C", 0.0, 0.8333, 0.1186], ["C", 0.0, 0.3333, 0.1186], ["Si", 0.1667, 0.6667, 0.1581], ["Si", 0.3333, 0.0, 0.1581], ["Si", 0.1667, 0.1667, 0.1581], ["Si", 0.3333, 0.5, 0.1581], ["Si", 0.5, 0.8333, 0.1581], ["Si", 0.5, 0.3333, 0.1581], ["Si", 0.6667, 0.6667, 0.1581], ["Si", 0.8333, 0.0, 0.1581], ["Si", 0.6667, 0.1667, 0.1581], ["Si", 0.8333, 0.5, 0.1581], ["Si", 0.0, 0.8333, 0.1581], ["Si", 0.0, 0.3333, 0.1581], ["C", 1.0, 0.5, 0.1712], ["C", 0.1667, 0.8333, 0.1712], ["C", 0.0, 0.0, 0.1712], ["C", 0.1667, 0.3333, 0.1712], ["C", 0.3333, 0.6667, 0.1712], ["C", 0.3333, 0.1667, 0.1712], ["C", 0.5, 0.5, 0.1712], ["C", 0.6667, 0.8333, 0.1712], ["C", 0.5, 1.0, 0.1712], ["C", 0.6667, 0.3333, 0.1712], ["C", 0.8333, 0.6667, 0.1712], ["C", 0.8333, 0.1667, 0.1712], ["Si", 1.0, 0.5, 0.2108], ["Si", 0.1667, 0.8333, 0.2108], ["Si", 0.0, 0.0, 0.2108], ["Si", 0.1667, 0.3333, 0.2108], ["Si", 0.3333, 0.6667, 0.2108], ["Si", 0.3333, 0.1667, 0.2108], ["Si", 0.5, 0.5, 0.2108], ["Si", 0.6667, 0.8333, 0.2108], ["Si", 0.5, 1.0, 0.2108], ["Si", 0.6667, 0.3333, 0.2108], ["Si", 0.8333, 0.6667, 0.2108], ["Si", 0.8333, 0.1667, 0.2108], ["C", 0.1667, 0.6667, 0.2241], ["C", 0.3333, 0.0, 0.2241], ["C", 0.1667, 0.1667, 0.2241], ["C", 0.3333, 0.5, 0.2241], ["C", 0.5, 0.8333, 0.2241], ["C", 0.5, 0.3333, 0.2241], ["C", 0.6667, 0.6667, 0.2241], ["C", 0.8333, 0.0, 0.2241], ["C", 0.6667, 0.1667, 0.2241], ["C", 0.8333, 0.5, 0.2241], ["C", 0.0, 0.8333, 0.2241], ["C", 0.0, 0.3333, 0.2241], ["H", 0.1667, 0.6667, 0.2465], ["H", 0.3333, 0.0, 0.2465], ["H", 0.1667, 0.1667, 0.2465], ["H", 0.3333, 0.5, 0.2465], ["H", 0.5, 0.8333, 0.2465], ["H", 0.5, 0.3333, 0.2465], ["H", 0.6667, 0.6667, 0.2465], ["H", 0.8333, 0.0, 0.2465], ["H", 0.6667, 0.1667, 0.2465], ["H", 0.8333, 0.5, 0.2465], ["H", 0.0, 0.8333, 0.2465], ["H", 0.0, 0.3333, 0.2465], ["O", 0.9821, 0.4729, 0.6076], ["O", 0.9115, 0.3012, 0.7563], ["N", 0.7837, 0.393, 0.8429], ["O", 0.6262, 0.3822, 0.7862], ["N", 0.6824, 0.3689, 0.9634], ["In", 0.4189, 0.0725, 0.7577], ["O", 0.7565, 0.4039, 0.7082], ["O", 0.2812, 0.9911, 0.6556], ["O", 0.0119, 0.8255, 0.6537], ["O", 0.3056, 0.6716, 0.8854], ["O", 0.4634, 0.9958, 0.9642], ["In", 0.7206, 0.3933, 0.8824], ["N", 0.1552, 0.8698, 0.6072], ["O", 0.0436, 0.7614, 0.8923], ["Si", 0.1051, 0.7783, 0.86], ["O", 0.4218, 0.4388, 0.7796], ["Si", 0.3816, 0.802, 0.6322], ["Si", 0.8484, 0.8317, 0.7594], ["Si", 0.8926, 0.0987, 0.8758], ["O", 0.3785, 0.6741, 0.965], ["Si", 0.4813, 0.5146, 0.67], ["O", 0.6173, 0.645, 0.6525], ["O", 0.7186, 0.6712, 0.7726], ["O", 0.588, 0.4705, 0.7372], ["O", 0.1748, 0.5589, 0.7656], ["O", 0.8465, 0.5456, 0.92], ["O", 0.7529, 0.638, 0.8822], ["O", 0.8597, 0.6921, 0.6073], ["Si", 0.9031, 0.9175, 0.8484], ["Si", 0.6519, 0.8023, 0.6408], ["O", 0.5468, 0.4276, 0.6864], ["O", 0.6681, 0.2191, 0.9097], ["Si", 0.5806, 0.5841, 0.8916], ["Si", 0.4722, 0.7407, 0.8918], ["N", 0.0103, 0.8423, 0.8422], ["O", 0.9723, 0.9767, 0.9668], ["Si", 0.1541, 0.8253, 0.669], ["N", 0.5284, 0.6616, 0.9174], ["O", 0.0762, 0.712, 0.745], ["In", 0.6349, 0.248, 0.8155], ["O", 0.8006, 0.9427, 0.651], ["O", 0.6576, 0.8097, 0.6069], ["N", 0.9923, 0.6438, 0.6894], ["Si", 0.3384, 0.0599, 0.8798], ["Si", 0.2195, 0.6954, 0.7451], ["O", 0.9724, 0.1853, 0.9031], ["O", 0.1689, 0.2398, 0.7019], ["O", 0.8934, 0.6136, 0.8062], ["O", 0.036, 0.1864, 0.6533], ["Si", 0.8378, 0.8187, 0.9551], ["Si", 0.5935, 0.4948, 0.7703], ["Si", 0.1651, 0.3076, 0.6721], ["In", 0.7576, 0.1019, 0.7688], ["Si", 0.9083, 0.7691, 0.8118], ["O", 0.7583, 0.1261, 0.8677], ["Si", 0.8701, 0.4728, 0.6828], ["N", 0.2539, 0.7377, 0.6597], ["O", 0.8252, 0.1578, 0.9653], ["O", 0.6987, 0.3258, 0.6083], ["In", 0.2614, 0.584, 0.8451], ["O", 0.7872, 0.8123, 0.8242], ["N", 0.9865, 0.8888, 0.7849], ["In", 0.1138, 0.0565, 0.7218], ["N", 0.351, 0.0535, 0.9152], ["N", 0.3346, 0.1551, 0.9644], ["O", 0.5103, 0.1263, 0.8669], ["In", 0.392, 0.8388, 0.8036], ["O", 0.9779, 0.5072, 0.9654], ["N", 0.4342, 0.9615, 0.612], ["O", 0.2502, 0.6623, 0.7142], ["N", 0.9802, 0.9901, 0.6097], ["In", 0.5068, 0.2763, 0.9352], ["Si", 0.8872, 0.7022, 0.9044], ["Si", 0.0167, 0.7532, 0.7172], ["N", 0.6787, 0.8117, 0.9647], ["O", 0.2709, 0.1568, 0.8675], ["Si", 0.916, 0.079, 0.6312], ["O", 0.4128, 0.6022, 0.6859], ["Si", 0.1661, 0.0166, 0.7907], ["O", 0.361, 0.84, 0.7569], ["O", 0.4947, 0.1952, 0.7219], ["N", 0.9272, 0.8396, 0.7278], ["Si", 0.6166, 0.0868, 0.8868], ["O", 0.3358, 0.6719, 0.6089], ["N", 0.5707, 0.0694, 0.7893], ["O", 0.5085, 0.5186, 0.9663], ["O", 0.2428, 0.3818, 0.8474], ["O", 0.271, 0.9058, 0.8634], ["N", 0.8485, 0.1747, 0.6123], ["Si", 0.3201, 0.9995, 0.9494], ["O", 0.5229, 0.8299, 0.6496], ["Si", 0.0499, 0.3998, 0.7757], ["N", 0.2296, 0.1735, 0.8114], ["Si", 0.2707, 0.2831, 0.782], ["O", 0.2675, 0.9468, 0.7963], ["Si", 0.9378, 0.5144, 0.8258], ["O", 0.5384, 0.4155, 0.8985], ["N", 0.8457, 0.6728, 0.9675], ["Si", 0.5888, 0.3636, 0.7135], ["Si", 0.3328, 0.3303, 0.6205], ["O", 0.8157, 0.9182, 0.8767], ["N", 0.0017, 0.1069, 0.8484], ["O", 0.1408, 0.4465, 0.6769], ["O", 0.1809, 0.8569, 0.9641], ["In", 0.0046, 0.1954, 0.9438], ["Si", 0.9939, 0.841, 0.6208], ["O", 0.527, 0.658, 0.8677], ["Si", 0.5172, 0.6648, 0.9525], ["N", 0.8459, 0.3643, 0.6574], ["Si", 0.3099, 0.0141, 0.6225], ["N", 0.2403, 0.1308, 0.7605], ["O", 0.1904, 0.3258, 0.6059], ["O", 0.1362, 0.312, 0.7792], ["O", 0.7866, 0.9417, 0.7573], ["N", 0.0807, 0.6225, 0.8461], ["O", 0.1648, 0.8946, 0.702], ["N", 0.1908, 0.3327, 0.9639], ["N", 0.3293, 0.3729, 0.6541], ["O", 0.549, 0.9177, 0.8953], ["Si", 0.8376, 0.518, 0.9544], ["O", 0.4767, 0.4689, 0.6066], ["Si", 0.1893, 0.2121, 0.8442], ["Si", 0.265, 0.6143, 0.6831], ["Si", 0.8436, 0.3346, 0.6238], ["O", 0.8727, 0.8205, 0.9225], ["O", 0.9868, 0.4203, 0.8057], ["N", 0.3374, 0.176, 0.6095]]}, "definitions": "The barrier for holes is the channel's valence edge less the insulator's, and that for electrons is the insulator's conduction edge less the channel's. By our own rule, the glass's valence edge passes over one filled level for every 20 anions, which in oxides usually puts it 0.2 to 0.7 eV under the highest, and with nitrogen can put it further. Its conduction edge passes over up to as many empty levels that are spread over fewer than ten atoms.", "run_times": ["r²SCAN and HSE06 on the channel's crystal (8 atoms): 8 s on 16 vCPUs (Intel Xeon).", "melt, quench and vibrations of the glass with PET-MAD, 6 runs (122 atoms): 2,942 to 3,242 s each on 4 vCPUs (AMD EPYC).", "r²SCAN relaxation of the glass in the DFT code, 5 runs (122 atoms): 268 to 362 s each on 16 vCPUs (Intel Xeon).", "levels of the glass in the DFT code, once with HSE06 and twice with dielectric-dependent PBE0, 5 runs (122 atoms): 294 to 440 s each on 16 vCPUs (Intel Xeon).", "r²SCAN relaxation of the glass in the DFT code, with no result: 646 s on 16 vCPUs (Intel Xeon).", "melt and quench of the insulator on the channel with PET-MAD, 10 runs (295 atoms): 784 to 2,052 s each on 16 vCPUs (AMD EPYC, Intel Xeon).", "r²SCAN relaxation of the stack in the DFT code, 10 runs (391 atoms): 206 to 407 s each on 16 vCPUs (Intel Xeon)."]}